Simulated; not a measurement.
{"formula": "LiZrO(PO4)", "space_group": "C2/c", "property": "effective masses", "method": {"name": "r²SCAN without spin–orbit coupling or phonons, as the bare bands' conductivity masses, averaged over each edge's carriers at 300 K", "program": "The DFT code and BoltzTraP2 26.3.1", "known_error": "In our tests against HSE06 with spin–orbit coupling, r²SCAN's mean masses were 8% off for the electrons of 12 semiconductors and 13% off for the holes of nine, which were mostly too light."}, "notes": ["A carrier's mass is the harmonic mean over directions.", "The distance to the next band is the least at one k-point, among the states within 0.1 eV of the edge.", "Values are capped at 50 mₑ. A heavier mass is only rough, and the interpolation's noise can make it far too light.", "Coordinates of k are in the reciprocal axes of the conventional cell.", "The remaining notes are on the crystal's structure and ground state.", "The gap in r²SCAN is typically 20 to 30% too narrow, by our tests."], "caution": "Some of these results are doubtful; see the notes after them.", "structure": {"cell": {"a": 7.604, "b": 8.024, "c": 7.54, "beta": 118.77}, "sites": [["Li", "4e", 0, 0.3195, 0.25], ["Zr", "4a", 0, 0, 0], ["P", "4e", 0, 0.6384, 0.25], ["O", "4e", 0, 0.0888, 0.25], ["O", "8f", 0.017, 0.2522, 0.5919], ["O", "8f", 0.1802, 0.4812, 0.8517]], "relaxed_in": "r²SCAN", "starting_structure": "a calculated one from the Alexandria database"}, "values": {"electron_mass_mₑ": 2.1, "electron_masses_by_direction_mₑ": {"along b": 1.5, "at 9° from [10−1]": 1.8, "at 9° from [101]": 4.5}, "electron_density_of_states_mass_mₑ": 2.2, "effective_density_of_conduction_states_at_300_K_per_cm3": 8e+19, "conduction_bottom_at": "Γ", "distance_to_the_next_conduction_band_eV": 0.17, "hole_mass_mₑ": 0.83, "hole_masses_by_direction_mₑ": {"along c": 0.28, "normal to the bc plane": "over 50", "along b": "over 50"}, "hole_density_of_states_mass_mₑ": 10, "effective_density_of_valence_states_at_300_K_per_cm3": 7.9e+20, "valence_top_at": "zone-boundary point k = (0, 1, 0)", "distance_to_the_next_valence_band_eV": 0.09}, "ground_state": {"method": "r²SCAN", "program": "dft", "energy_above_hull_meV_per_atom": 41, "magnetic_order": "none"}, "notes_on_the_results": {"notes": ["Holes, whose edge lies at the zone-boundary point k = (0, 1, 0): 0.28 mₑ along c, over 69 normal to the bc plane and over 69 along b, with a harmonic mean of 0.83. Their density-of-states mass, with all bands and valleys, is 10.0 mₑ. At the edge's own wavevector, the next band lies 0.33 eV lower. Among the states within 0.1 eV of the edge, that vertical distance falls to about 0.09 eV.", "HSE06 puts the valence top at zone-boundary point k = (0.5, 0.5, 0), so the holes' masses may differ from these."]}, "run_times": {"this_property": ["r²SCAN single point with band energies, 5 runs (16 atoms, 45 k-points): from 4 s (bands at 78 k-points) to 19 s (bands at 320 k-points) on 16 vCPUs, summing to 57 s.", "r²SCAN single point with band energies (16 atoms, 45 k-points, bands at 1 k-point): 13 s on 4 vCPUs (Intel Xeon).", "BoltzTraP2, band interpolation and Boltzmann transport (16 atoms, 5 bands, 606 irreducible k-points): 6 s on 4 vCPUs (AMD EPYC).", "Together these used 16 vCPU-minutes."]}}